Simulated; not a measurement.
{"formula": "HgNpO2(TeO3)2", "space_group": "C2/m", "property": "relaxed structure and formation energy", "method": {"name": "r²SCAN+rVV10", "program": "dft", "known_error": "On compounds of Pa to Cm in our tests, with or without rVV10, it missed over 50 measured formation enthalpies by 0.07 to 0.08 eV per atom and 147 volumes by 2.2% on average."}, "notes": ["A learned potential took the relaxation's first steps, and DFT finished it. No distortion of lower symmetry was looked for, except any that an order of spins or orbitals brings, so the crystal may be unstable against one.", "The values with spin–orbit coupling rest on a further run, with no atom moved and the spins started along c. All the others leave it out. With Pa to Cm we haven't tested the coupling's effect on the formation energy against measurement, and it can differ much between functionals and between programs.", "The hull is built from a list of measured and predicted phases of these elements, in the same method. Most of those were relaxed by a learned potential and then loosely by DFT, which in a few left the potential's cell as it was.", "In our tests the cohesive energies of Th to Cm missed by up to 1 eV per atom.", "A label such as O1 counts that element's sites, in the structure's order.", "Our list of phases has no other structure of this formula, so none was compared.", "A partly filled 5f shell has several states in r²SCAN, and a calculation can end in one that is up to 0.1 eV per atom above the lowest, with another gap and another ranking of the magnetic orders.", "The moments on neptunium are the spins alone, without the orbital moment, which opposes the spin and is usually as large or larger. The real moments on neptunium, and their order, may be quite different, or they may vanish.", "Neptunium has no stable isotope, so this crystal is radioactive.", "Its gap is called direct or indirect in the zone of the magnetic cell, which is twice as large as the crystal's primitive cell and folds its bands. r²SCAN puts the filled 5f levels of neptunium too high and the empty ones too low, so the real gap may be much wider than r²SCAN's, as it was by 1.5 to 2 eV in our tests of three dioxides.", "With spin–orbit coupling a gap in r²SCAN+rVV10 is usually too narrow, so it needn't be nearer the real one than the gap without.", "r²SCAN+rVV10 can choose the wrong magnetic order, or give one to a crystal that really has none."], "caution": "Some of these results are doubtful; see the notes after them.", "structure": {"cell": {"a": 12.505, "b": 5.887, "c": 5.469, "beta": 112.15}, "sites": [["Hg", "2a", 0, 0, 0], ["Np", "2d", 0, 0.5, 0.5], ["Te", "4i", 0.216, 0, 0.7071], ["O", "4i", 0.1624, 0, 0.9879], ["O", "4i", 0.4356, 0, 0.1489], ["O", "8j", 0.1234, 0.2285, 0.4867]], "relaxed_in": "r²SCAN+rVV10", "before_relaxation": {"source": "a calculated one from the Alexandria database", "space_group": "C2/m", "cell": {"a": 12.766, "b": 6.022, "c": 5.688, "beta": 112.37}, "sites": [["Hg", "2a", 0, 0, 0], ["Np", "2d", 0, 0.5, 0.5], ["Te", "4i", 0.2106, 0, 0.7045], ["O", "4i", 0.1598, 0, 0.9804], ["O", "4i", 0.4361, 0, 0.156], ["O", "8j", 0.1213, 0.2291, 0.4896]]}}, "values": {"formation_energy_eV_per_atom": -1.657, "energy_above_hull_meV_per_atom": 8, "cohesive_energy_eV_per_atom": 4.45, "band_gap_eV": 1.5, "gap_is_direct": true, "least_direct_gap_eV": 1.5, "density_g_per_cm3": 7.31, "volume_Å3_per_atom": 15.54, "magnetic_order": "antiferromagnetic", "kind_of_order_is_decided_in_this_method": false, "net_moment_μB_per_formula_unit": 0.0, "formation_energy_with_spin_orbit_eV_per_atom": -1.658, "band_gap_with_spin_orbit_eV": 1.13, "dimensions_of_bonding": 2, "is_polar": false, "nearest_neighbours_Å": {"Np–O": 1.78, "Te–O": 1.88, "Hg–O": 2.06}, "neighbours": {"Hg": "6 O (2 at 2.06 and 4 at 2.86 Å, the nearest two 180° apart) [4 more O at 3.24 Å]", "Np": "6 O (2 at 1.78 and 4 at 2.24 Å, the nearest two 180° apart) [NpO₆ octahedron, uneven bonds]", "Te": "3 O (2 at 1.88 and 1 at 1.89 Å) [TeO₃ trigonal pyramid]", "O1": "1 Te at 1.89 Å and 1 Hg at 2.06 Å (Te–O–Hg 133°)", "O2": "1 Np at 1.78 Å", "O3": "1 Te at 1.88 Å, 1 Np at 2.24 Å and 1 Hg at 2.86 Å"}, "lowest_mixture_of_other_formulas": [{"formula": "NpTeO5", "space_group": "Pbcm", "share_of_atoms": 0.583, "formation_energy_eV_per_atom": -2.223, "structure_is_by_analogy": true}, {"formula": "Hg2Te2O7", "space_group": "C2/c", "share_of_atoms": 0.229, "formation_energy_eV_per_atom": -0.9, "structure_is_from": "the Materials Project"}, {"formula": "Hg2TeO3", "space_group": "Ibam", "share_of_atoms": 0.125, "formation_energy_eV_per_atom": -0.741, "structure_is_by_analogy": true}, {"formula": "TeO2", "space_group": "P4_32_12", "share_of_atoms": 0.062, "formation_energy_eV_per_atom": -1.121, "structure_is_from": "the Materials Project"}], "energy_above_that_mixture_meV_per_atom": 8}, "notes_on_the_results": {"notes": ["The lowest orders that were compared lie within 1 meV per magnetic atom of each other, so in this method the crystal would order only below about 10 K, if at all, unless other pairs of spins couple more strongly.", "Through its 6 O, Hg shares edges with 2 Te, and corners with 4 Np and 2 Te. Through its 6 O, Np shares corners with 4 Hg and 4 Te. Through its 3 O, Te shares an edge with 1 Hg, and corners with 1 Hg and 2 Np.", "The strongest bonds, judged by their lengths, form layers, and the shortest contact between those is Te–O at 2.89 Å.", "The formation energy is relative to solid Hg, α-Np, trigonal Te and O₂ molecules.", "The magnetic order is undecided, since the lowest states are too close to rank with confidence."]}, "run_times": {"relaxation_and_ground_state": ["The learned potential PET-OMat, first guess at the structure, which DFT may not use (12 atoms): 15 s on 4 vCPUs (AMD EPYC).", "r²SCAN+rVV10 single point, 6 runs: from 20 s (12 atoms, 32 k-points, light settings) to 65 s (12 atoms, 48 k-points, spin-polarised) on 4 vCPUs (Intel Xeon), summing to 4.3 min.", "r²SCAN+rVV10 single point, 10 runs (spin-polarised): from 13 s to 51 s (both of those: 24 atoms, 16 k-points, light settings) on 16 vCPUs (Intel Xeon), summing to 5.6 min.", "r²SCAN+rVV10 relaxation, 4 runs (spin-polarised): from 71 s (12 atoms, 240 k-points, 2 steps) to 2.2 min (12 atoms, 48 k-points, 15 steps) on 16 vCPUs (Intel Xeon), summing to 6.2 min.", "r²SCAN+rVV10 single point with band energies, 3 runs (24 atoms, spin-polarised): from 43 s (25 k-points, bands at 10 k-points) to 89 s (120 k-points, bands at 79 k-points) on 16 vCPUs (Intel Xeon), summing to 3.5 min.", "r²SCAN+rVV10+SOC single point with band energies, 2 runs (24 atoms, 25 k-points): 5.4 min (bands at 10 k-points) and 23 min (with a search for the band edges over many further k-points) on 16 vCPUs (Intel Xeon).", "Together these used 12 vCPU-hours."]}}